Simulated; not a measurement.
{"formula": "CsNbOBr4", "space_group": "C2", "property": "Bader charges", "method": {"name": "r²SCAN+rVV10, with Bader's analysis of the density", "program": "our DFT code", "known_error": "In our tests on over 100 crystals, our DFT code's and VASP's mean charges of an element differed by 0.01 e in the median, and by about 0.3 e at most, in perchlorates, where our DFT code's match a calculation with all the electrons."}, "notes": ["A Bader charge is not an oxidation state: in a salt it's usually smaller, and in an alloy it also counts how the atoms share the space.", "Our own script averages the atoms' charges, and gives any maximum of the density on a bond between two like atoms of a non-metal or metalloid to those atoms.", "The remaining notes are on the crystal's structure and ground state.", "The gap of a halide in r²SCAN+rVV10 is typically 25 to 35% too narrow, by our tests."], "caution": "The crystal's structure or ground state is in some doubt; see the notes after the results.", "structure": {"cell": {"a": 12.97, "b": 4.059, "c": 8.337, "beta": 110.05}, "sites": [["Cs", "2a", 0, 0, 0], ["Nb", "2b", 0, 0.571, 0.5], ["O", "2b", 0, 1.0024, 0.5], ["Br", "4c", 0.1421, 0.4937, 0.3566], ["Br", "4c", 0.1534, 0.4975, 0.7914]], "relaxed_in": "r²SCAN+rVV10", "starting_structure": "a calculated one, made by putting other elements into a structure from the Materials Project or the Crystallography Open Database and relaxing it with the learned potential PET-OMat"}, "values": {"mean_charges_e": {"Cs": 0.84, "Nb": 2.42, "O": -1.03, "Br": -0.56}, "mean_basin_volumes_Å3": {"Cs": 35.7, "Nb": 11.4, "O": 15.4, "Br": 35.9}}, "ground_state": {"method": "r²SCAN+rVV10", "program": "our DFT code", "energy_above_hull_meV_per_atom": 14, "magnetic_order": "none"}, "notes_on_the_results": {"notes": ["The remaining notes are on the crystal's structure and ground state.", "The crystal's strongest bonds, judged by their lengths, formed layers before its relaxation, and now form a three-dimensional network."]}, "run_times": {"this_property": ["Our DFT code, r²SCAN+rVV10 single point with Bader charges (7 atoms, 200 k-points): 28 s on 4 vCPUs (Intel Xeon)."]}}